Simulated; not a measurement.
{"formula": "MgAg2Al", "space_group": "Fm-3m", "property": "orbital make-up of the electronic states", "method": {"name": "r²SCAN, with Löwdin's projections of the states", "program": "our DFT code", "known_error": "In our tests on 61 crystals, our DFT code and VASP agreed within 0.05 eV on a centre and 1 point on a share nine times in ten, but another choice of orbitals often changes a share by 10 to 60% of itself, and typically moves a centre by 0.1 eV, or by 0.3 for an early metal's d and 0.7 for a metal's p."}, "notes": ["Our DFT code projects the states on free atoms' orbitals, made orthogonal by Löwdin's method, and our own script averages over energy, so counts and shares are approximate.", "A shell's centre is the mean energy of the middle 80% of its filled states, over all its element's atoms, and its marks are the means around their 10% and 90% points. Its count includes its share of the bonds, so a formally empty shell has one too.", "Energies are from the Fermi level, and states are counted down to −12 eV, or −17 for Al 3p. A shell may have gaps between its marks, so its centre is a mean and needn't be a level. Weight in a distant band can pull a mark far out, and the centre too.", "Densities of states are of both spins, and are converged to about 5%, except beside narrow peaks and in dips. Those at the Fermi level are averaged over about 0.1 eV, so beside a steep edge they take in its tail.", "The rest of the states lies in shells that aren't named, such as most elements' outer s, or in no orbital, as between the atoms. Most metals' empty p shells aren't projected on, so their neighbours' counts and shares take in part of that weight."], "structure": {"cell": {"a": 6.459}, "sites": [["Mg", "4a", 0, 0, 0], ["Ag", "8c", 0.25, 0.25, 0.25], ["Al", "4b", 0.5, 0.5, 0.5]], "relaxed_in": "r²SCAN", "starting_structure": "a calculated one from the Open Quantum Materials Database"}, "values": {"filled_shells": {"Ag 4d": {"electrons_per_atom": 9.8, "centre_eV": -5.86, "lower_mark_eV": -6.7, "upper_mark_eV": -4.9}, "Al 3p": {"electrons_per_atom": 3.2, "centre_eV": -3.29, "lower_mark_eV": -6.8, "upper_mark_eV": -0.7}}, "states_at_the_fermi_level_per_eV_per_atom": 0.2, "mean_states_per_eV_per_atom_in_ranges_from_the_fermi_level": {"−1.5 to 0 eV": 0.25, "−0.3 to 0 eV": 0.22, "0 to 0.3 eV": 0.19, "0 to 1.5 eV": 0.22}, "shares_at_the_fermi_level_percent": {"Al 3p": 53, "Ag 4d": 9, "the rest": 39}, "states_at_the_fermi_level_per_eV_per_atom_of_its_element": {"Ag 4d": 0.034, "Al 3p": 0.41}}, "ground_state": {"method": "r²SCAN", "program": "our DFT code", "energy_above_hull_meV_per_atom": 0, "magnetic_order": "none"}, "notes_on_the_results": {"notes": ["Within 1.5 eV of the Fermi level the density of states, per eV and atom and averaged over about 0.1 eV, is highest (0.30) at the lower end of that range. Within 1.5 eV of the Fermi level it is lowest (0.19) at +0.25 eV."]}, "run_times": {"this_property": ["Our DFT code, r²SCAN single point with density of states (4 atoms, 10×10×10 k-mesh, 18×18×18 k-mesh for the density of states): 9 s on 4 vCPUs (AMD EPYC)."]}}